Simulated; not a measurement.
{"formula": "LiBeSb", "space_group": "P6_3mc", "property": "lattice thermal conductivity", "of": {"temperature_K": 300}, "method": {"name": "the phonons' Boltzmann equation with three-phonon, four-phonon and isotope scattering, and wave-like tunnelling between branches, on forces from r²SCAN", "program": "The DFT code, phono3py 4.13 and FourPhonon 1.3, with our own scripts for the force constants", "known_error": "In our test of r²SCAN near 300 K on 44 crystals that are bonded in three dimensions, it lay typically 13% above single crystals' measured values and 50% above polycrystals', and one in ten was off by a factor of 2."}, "notes": ["The conductivity is a mean over directions, for the perfect lattice as it is at 0 K, whether or not that survives to this temperature.", "The force constants were fitted to the forces in 124 randomly displaced supercells, with Born charges found by perturbation theory with r²SCAN.", "The strongest bonds set the cubic forces' share, which says little of a loosely held atom.", "The carriers' medians are weighted by the heat that each mode carries, and that of the free path needn't be the product of the other two. These medians follow whichever modes still carry the heat, so more scattering can raise them.", "Branches are counted from the lowest at each wavevector.", "The phonons' mesh has 2,025 wavevectors, and a listed mode's share of the heat is that of all its equivalent wavevectors together. The modes nearest Γ also stand for the longer waves that the mesh misses, so their shares, and those of the lowest frequencies, depend on the mesh. The four-phonon rates are sampled at random, so the lifetime and share of a mode that is scattered mostly that way can be far off.", "Tunnelling between branches is in the conductivity, and is left out of the shares of the heat and of the medians.", "The grains' walls are taken to scatter every phonon. The values by axis within one grain include tunnelling.", "Wavevectors q are in the reciprocal axes of the conventional cell.", "The values leave out spin–orbit coupling.", "The remaining notes are on the crystal's structure and ground state.", "A real form can lie above another if it is made at high pressure or temperature. DFT can also misrank two forms, as r²SCAN puts rutile above anatase, and hcp Co above bcc.", "With spin–orbit coupling a gap in r²SCAN is usually too narrow, so it needn't be nearer the real one than the gap without."], "caution": "The crystal's structure or ground state is in some doubt; see the notes after the results.", "structure": {"cell": {"a": 4.162, "c": 6.768}, "sites": [["Li", "2a", 0, 0, 0], ["Be", "2b", "1/3", "2/3", 0.1484], ["Sb", "2b", "1/3", "2/3", 0.7649]], "relaxed_in": "r²SCAN", "starting_structure": "a measured one from the Crystallography Open Database"}, "values": {"conductivity_W_per_m_K": 9.4, "conductivity_by_axis_W_per_m_K": {"a": 8.8, "b": 8.8, "c": 10}, "isotopically_pure_conductivity_W_per_m_K": 9.6, "conductivity_in_100_nm_grains_W_per_m_K": 6.1, "conductivity_by_axis_within_one_100_nm_grain_W_per_m_K": {"a": 5.9, "b": 5.9, "c": 6.6}, "frequency_below_which_heat_is_carried_in_100_nm_grains_cm-1": {"50%": 85, "90%": 115}, "percent_of_heat_by_the_lowest_three_branches_in_100_nm_grains": 77, "lattice_thermal_diffusivity_mm2_per_s": 4.5, "isochoric_heat_capacity_MJ_per_m3_K": 2.09, "heat_carriers": {"median_free_path_nm": 40, "median_speed_km_per_s": 2.5, "median_lifetime_ps": 18, "percent_of_heat_capacity_that_carries_half_the_heat": 2.6}, "frequency_below_which_heat_is_carried_cm-1": {"50%": 80, "90%": 109}, "percent_of_heat_by_frequency_cm-1": {"0 to 40": 13, "40 to 60": 9, "60 to 80": 28, "80 to 100": 31, "100 to 120": 14, "120 to 140": 3, "over 140": 2}, "percent_of_heat_by_branch": {"1": 22, "2": 27, "3": 32, "4": 9, "5": 6, "6": 2, "7 to 18": 2}, "modes_that_carry_the_most_heat": [{"branch": 3, "at": "q = (0, 0, 1/9)", "equivalent_wavevectors": 2, "frequency_cm-1": 28, "speed_km_per_s": 5.1, "lifetime_ps": 160, "percent_of_heat": 3.1}, {"branch": 3, "at": "q = (2/15, 1/15, 1/9)", "equivalent_wavevectors": 24, "frequency_cm-1": 83, "speed_km_per_s": 3.9, "lifetime_ps": 29, "percent_of_heat": 2.6}, {"branch": 2, "at": "q = (1/15, 0, 1/9)", "equivalent_wavevectors": 12, "frequency_cm-1": 29, "speed_km_per_s": 3.3, "lifetime_ps": 56, "percent_of_heat": 2.6}, {"branch": 3, "at": "q = (1/15, 0, 0)", "equivalent_wavevectors": 6, "frequency_cm-1": 33, "speed_km_per_s": 5.2, "lifetime_ps": 38, "percent_of_heat": 2.5}, {"branch": 3, "at": "q = (2/15, 1/15, 0)", "equivalent_wavevectors": 12, "frequency_cm-1": 80, "speed_km_per_s": 3.9, "lifetime_ps": 38, "percent_of_heat": 1.7}, {"branch": 3, "at": "q = (2/15, 1/15, 2/9)", "equivalent_wavevectors": 24, "frequency_cm-1": 92, "speed_km_per_s": 3.7, "lifetime_ps": 21, "percent_of_heat": 1.7}, {"branch": 3, "at": "q = (1/15, 1/15, 2/9)", "equivalent_wavevectors": 12, "frequency_cm-1": 73, "speed_km_per_s": 4.2, "lifetime_ps": 26, "percent_of_heat": 1.4}, {"branch": 3, "at": "q = (2/15, 0, 1/9)", "equivalent_wavevectors": 12, "frequency_cm-1": 68, "speed_km_per_s": 4.6, "lifetime_ps": 21, "percent_of_heat": 1.4}], "heat_capacity_weighted_anharmonic_linewidth_percent_of_frequency": 2.2, "cubic_forces_at_classical_thermal_displacements_percent_of_harmonic": 20, "four_phonon_percent_of_heat_carrying_phonons_scattering": 17, "tunnelling_percent_of_conductivity": 1}, "ground_state": {"method": "r²SCAN", "program": "dft", "energy_above_hull_meV_per_atom": 15, "magnetic_order": "none"}, "notes_on_the_results": {"notes": ["The conductivity would be 23% higher without four-phonon scattering, and 2% lower in the relaxation-time approximation.", "Our own correction for the longest sound waves, which phono3py's mesh samples poorly, gives 6% of the conductivity.", "By the fitted force constants, the lowest optical mode at Γ is 95 cm⁻¹, moving the atoms mostly perpendicular to c, with 96% of its kinetic energy on Sb; and the lowest mode of the waves that double the cell, at A, is 67 cm⁻¹, moving the atoms mostly perpendicular to c, with 91% of its kinetic energy on Sb. A mode can be low because its atoms are heavy, so these shares needn't show which atom is held most loosely.", "A separate calculation of its harmonic spectrum, by frozen waves, found no imaginary mode at its own wavevectors.", "The remaining notes are on the crystal's structure and ground state.", "The crystal lies 15 meV per atom above another structure of this formula, one from the Materials Project in space group F-43m.", "Without spin–orbit coupling, a narrow gap in r²SCAN of a compound of Sb, Te, Hg or Tl can be too wide as well as too narrow."]}, "run_times": {"this_property": ["Drawing of randomly displaced supercells: 1 s on 4 vCPUs (AMD EPYC).", "r²SCAN single point, 124 runs: from 7 s (18 atoms, 18 k-points) to 21 s (30 atoms, 18 k-points) on 4 vCPUs (AMD EPYC), summing to 25 min.", "r²SCAN single point, 4 runs: from 5 s (18 atoms, 4×4×4 k-mesh) to 13 s (30 atoms, 48 k-points) on 16 vCPUs (AMD EPYC), summing to 36 s.", "r²SCAN DFPT permittivity and Born charges with their ground state (6 atoms, 320 k-points, 847-point k-mesh for the density and further k-points of its own for the field's response): 37 s on 4 vCPUs (AMD EPYC).", "phono3py and FourPhonon, phonon Boltzmann transport with three-phonon scattering and randomly sampled four-phonon processes, after a fit of force constants to given forces (6 atoms, 2,025 three-phonon q-points): 2.5 min on 16 vCPUs (AMD EPYC).", "Together these used 2.5 vCPU-hours."]}}